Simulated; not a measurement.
{"material": "amorphous Lu₀.₅Sr₀.₅O₀.₉₁N₀.₂₃ on 4H-SiC", "family": "amorphous insulators on GaN and silicon carbide", "design": {"channel": "4H-SiC", "host": "Lu", "guest": "Sr", "share": 0.5, "nitrogen": 0.2}, "what": "one periodic stack of amorphous Lu₀.₅Sr₀.₅O₀.₉₁N₀.₂₃ and 4H-SiC(0001), with two interfaces", "formula": "Lu22Sr22C120H24N12O49Si120", "method": "Quenched from the melt with the learned potential PET-MAD, and partly relaxed in r²SCAN with the channel's inner planes held. The barriers use this stack's line-up, HSE06 edges for the channel, and dielectric-dependent PBE0 edges for the vibrating glass. The channel is two mirrored halves, whose backs are capped with hydrogen and face each other across a gap.", "check_against_measurements": {"summary": "Barriers for holes were compared with 18 photoemission values from three groups, mostly of simple oxides on GaN. A change of insulator within one group's values was 0.63 eV off, against 1.03 eV for predicting no change, but among the metal oxides alone it was hardly better than predicting no change. Barriers for electrons failed the same check (1.6 eV off, no better than no change), and oxynitrides, the interface's own dipole and the other properties are unchecked.", "properties": {"barrier for holes": {"bar": "missed, with an error in a change of 0.63 eV, where 0.5 was allowed and predicting no change gives 1.03", "least_change_taken_as_resolved": "0.65 eV"}}, "failed": {"barrier for electrons": "an error in a change of 1.63 eV, against a bar of 0.50 and 1.60 for predicting no change"}}, "known_limit": "Against 12 measured cases on GaN and SiC, ten of this method's conduction edges were within about 0.8 eV, as often high as low. MgO's was about 3 eV too low, and that of an oxide of Al and Ti 1.5 eV too high. So a change in the barrier for electrons between insulators was no better than predicting none.", "caveats": ["By our own rule, a cell is partly crystallised if its cations' strongest Bragg peak is over half a perfect crystal's. Glassy ones have 0.15 to 0.4 of it, and some lie between.", "The hybrid's gaps of these glasses can miss those of real films by about 2 eV either way. Silica's is 9.9 eV against a measured 8.9 (Afanas'ev and Stesmans, 2000), and MgO's barriers on GaN are 2.3 eV for holes and 0.1 for electrons, against a measured 1.2 and 2.8 (Supardan and colleagues, 2019)."], "quench_ps": 13.8, "partly_crystallised": false, "strongest_bragg_peak_of_the_cations": 0.213, "barriers_ev": {"electrons": 0.438, "holes": -0.555}, "r2scan_gap_at_one_k_point_ev": 0.161, "largest_force_left_ev_angstrom": 0.086, "structure_from_learned_potential": {"lattice_angstrom": [[9.228, 5.328, 0.0], [-9.228, 5.328, 0.0], [0.0, 0.0, 48.184]], "sites_fractional": [["Si", 0.9992, 0.5038, 0.5703], ["Si", 0.1711, 0.8434, 0.5689], ["Si", 0.001, 0.0018, 0.5637], ["Si", 0.1687, 0.3348, 0.5704], ["Si", 0.3331, 0.6662, 0.568], ["Si", 0.3366, 0.1697, 0.5697], ["Si", 0.5016, 0.503, 0.5707], ["Si", 0.6671, 0.8341, 0.5699], ["Si", 0.5011, 0.0056, 0.57], ["Si", 0.6663, 0.3365, 0.5654], ["Si", 0.8337, 0.6702, 0.5696], ["Si", 0.8336, 0.1722, 0.5703], ["C", 0.1657, 0.6704, 0.5564], ["C", 0.337, 0.0052, 0.5555], ["C", 0.1691, 0.1692, 0.5558], ["C", 0.334, 0.4992, 0.5558], ["C", 0.5015, 0.8374, 0.5563], ["C", 0.4998, 0.3367, 0.5556], ["C", 0.6676, 0.6686, 0.5562], ["C", 0.8332, 0.0035, 0.5563], ["C", 0.6673, 0.1687, 0.5557], ["C", 0.8348, 0.5041, 0.5558], ["C", 0.0003, 0.8345, 0.5551], ["C", 0.0019, 0.3375, 0.557], ["Si", 0.1663, 0.6671, 0.5169], ["Si", 0.3343, 0.0008, 0.5166], ["Si", 0.1675, 0.1675, 0.5162], ["Si", 0.3334, 0.4996, 0.5168], ["Si", 0.5001, 0.834, 0.517], ["Si", 0.4999, 0.334, 0.5164], ["Si", 0.6662, 0.6666, 0.517], ["Si", 0.8328, 0.0005, 0.5164], ["Si", 0.6666, 0.1667, 0.5164], ["Si", 0.8336, 0.5006, 0.5164], ["Si", 0.9998, 0.833, 0.516], ["Si", 0.0007, 0.3346, 0.5173], ["C", 0.1667, 0.5, 0.5035], ["C", 0.3333, 0.8333, 0.5035], ["C", 0.1667, 1.0, 0.5035], ["C", 0.3333, 0.3333, 0.5035], ["C", 0.5, 0.6667, 0.5035], ["C", 0.5, 0.1667, 0.5035], ["C", 0.6667, 0.5, 0.5035], ["C", 0.8333, 0.8333, 0.5035], ["C", 0.6667, 1.0, 0.5035], ["C", 0.8333, 0.3333, 0.5035], ["C", 0.0, 0.6667, 0.5035], ["C", 0.0, 0.1667, 0.5035], ["Si", 0.1667, 0.5, 0.4642], ["Si", 0.3333, 0.8333, 0.4642], ["Si", 0.1667, 1.0, 0.4642], ["Si", 0.3333, 0.3333, 0.4642], ["Si", 0.5, 0.6667, 0.4642], ["Si", 0.5, 0.1667, 0.4642], ["Si", 0.6667, 0.5, 0.4642], ["Si", 0.8333, 0.8333, 0.4642], ["Si", 0.6667, 1.0, 0.4642], ["Si", 0.8333, 0.3333, 0.4642], ["Si", 0.0, 0.6667, 0.4642], ["Si", 0.0, 0.1667, 0.4642], ["C", 0.1667, 0.6667, 0.4511], ["C", 0.3333, 0.0, 0.4511], ["C", 0.1667, 0.1667, 0.4511], ["C", 0.3333, 0.5, 0.4511], ["C", 0.5, 0.8333, 0.4511], ["C", 0.5, 0.3333, 0.4511], ["C", 0.6667, 0.6667, 0.4511], ["C", 0.8333, 0.0, 0.4511], ["C", 0.6667, 0.1667, 0.4511], ["C", 0.8333, 0.5, 0.4511], ["C", 0.0, 0.8333, 0.4511], ["C", 0.0, 0.3333, 0.4511], ["Si", 0.1667, 0.6667, 0.412], ["Si", 0.3333, 0.0, 0.412], ["Si", 0.1667, 0.1667, 0.412], ["Si", 0.3333, 0.5, 0.412], ["Si", 0.5, 0.8333, 0.412], ["Si", 0.5, 0.3333, 0.412], ["Si", 0.6667, 0.6667, 0.412], ["Si", 0.8333, 0.0, 0.412], ["Si", 0.6667, 0.1667, 0.412], ["Si", 0.8333, 0.5, 0.412], ["Si", 0.0, 0.8333, 0.412], ["Si", 0.0, 0.3333, 0.412], ["C", 1.0, 0.5, 0.399], ["C", 0.1667, 0.8333, 0.399], ["C", 0.0, 0.0, 0.399], ["C", 0.1667, 0.3333, 0.399], ["C", 0.3333, 0.6667, 0.399], ["C", 0.3333, 0.1667, 0.399], ["C", 0.5, 0.5, 0.399], ["C", 0.6667, 0.8333, 0.399], ["C", 0.5, 1.0, 0.399], ["C", 0.6667, 0.3333, 0.399], ["C", 0.8333, 0.6667, 0.399], ["C", 0.8333, 0.1667, 0.399], ["Si", 1.0, 0.5, 0.3597], ["Si", 0.1667, 0.8333, 0.3597], ["Si", 0.0, 0.0, 0.3597], ["Si", 0.1667, 0.3333, 0.3597], ["Si", 0.3333, 0.6667, 0.3597], ["Si", 0.3333, 0.1667, 0.3597], ["Si", 0.5, 0.5, 0.3597], ["Si", 0.6667, 0.8333, 0.3597], ["Si", 0.5, 1.0, 0.3597], ["Si", 0.6667, 0.3333, 0.3597], ["Si", 0.8333, 0.6667, 0.3597], ["Si", 0.8333, 0.1667, 0.3597], ["C", 0.1667, 0.6667, 0.3466], ["C", 0.3333, 0.0, 0.3466], ["C", 0.1667, 0.1667, 0.3466], ["C", 0.3333, 0.5, 0.3466], ["C", 0.5, 0.8333, 0.3466], ["C", 0.5, 0.3333, 0.3466], ["C", 0.6667, 0.6667, 0.3466], ["C", 0.8333, 0.0, 0.3466], ["C", 0.6667, 0.1667, 0.3466], ["C", 0.8333, 0.5, 0.3466], ["C", 0.0, 0.8333, 0.3466], ["C", 0.0, 0.3333, 0.3466], ["H", 0.1667, 0.6667, 0.3244], ["H", 0.3333, 0.0, 0.3244], ["H", 0.1667, 0.1667, 0.3244], ["H", 0.3333, 0.5, 0.3244], ["H", 0.5, 0.8333, 0.3244], ["H", 0.5, 0.3333, 0.3244], ["H", 0.6667, 0.6667, 0.3244], ["H", 0.8333, 0.0, 0.3244], ["H", 0.6667, 0.1667, 0.3244], ["H", 0.8333, 0.5, 0.3244], ["H", 0.0, 0.8333, 0.3244], ["H", 0.0, 0.3333, 0.3244], ["Si", 0.9985, 0.5028, 0.997], ["Si", 0.1715, 0.8392, 0.996], ["Si", 0.9972, 0.999, 0.9992], ["Si", 0.1664, 0.3372, 0.0], ["Si", 0.333, 0.6676, 0.0002], ["Si", 0.3342, 0.1682, 0.0035], ["Si", 0.4953, 0.4986, 0.0007], ["Si", 0.6603, 0.8292, 0.9994], ["Si", 0.4996, 0.0025, 0.0015], ["Si", 0.6652, 0.3373, 0.0013], ["Si", 0.8315, 0.6671, 0.0004], ["Si", 0.8325, 0.1688, 0.9972], ["C", 0.166, 0.6696, 0.0116], ["C", 0.3323, 0.0001, 0.0136], ["C", 0.1637, 0.1671, 0.0127], ["C", 0.3318, 0.5011, 0.0138], ["C", 0.4987, 0.8345, 0.0135], ["C", 0.4989, 0.3356, 0.0144], ["C", 0.6637, 0.6655, 0.0131], ["C", 0.8303, 0.0, 0.0117], ["C", 0.6682, 0.1698, 0.0127], ["C", 0.8335, 0.5019, 0.0132], ["C", 0.0016, 0.8349, 0.0118], ["C", 0.9978, 0.3344, 0.0119], ["Si", 0.166, 0.6672, 0.0512], ["Si", 0.3324, 0.9991, 0.0526], ["Si", 0.1659, 0.1665, 0.0524], ["Si", 0.3328, 0.5004, 0.0525], ["Si", 0.4998, 0.8334, 0.0524], ["Si", 0.4999, 0.3338, 0.0531], ["Si", 0.6663, 0.6667, 0.0522], ["Si", 0.8328, 0.0002, 0.0515], ["Si", 0.6679, 0.1674, 0.0521], ["Si", 0.8341, 0.5005, 0.0521], ["Si", 0.0008, 0.8334, 0.0515], ["Si", 0.9992, 0.3337, 0.0514], ["C", 0.1667, 0.5, 0.0652], ["C", 0.3333, 0.8333, 0.0652], ["C", 0.1667, 1.0, 0.0652], ["C", 0.3333, 0.3333, 0.0652], ["C", 0.5, 0.6667, 0.0652], ["C", 0.5, 0.1667, 0.0652], ["C", 0.6667, 0.5, 0.0652], ["C", 0.8333, 0.8333, 0.0652], ["C", 0.6667, 1.0, 0.0652], ["C", 0.8333, 0.3333, 0.0652], ["C", 0.0, 0.6667, 0.0652], ["C", 0.0, 0.1667, 0.0652], ["Si", 0.1667, 0.5, 0.1045], ["Si", 0.3333, 0.8333, 0.1045], ["Si", 0.1667, 1.0, 0.1045], ["Si", 0.3333, 0.3333, 0.1045], ["Si", 0.5, 0.6667, 0.1045], ["Si", 0.5, 0.1667, 0.1045], ["Si", 0.6667, 0.5, 0.1045], ["Si", 0.8333, 0.8333, 0.1045], ["Si", 0.6667, 1.0, 0.1045], ["Si", 0.8333, 0.3333, 0.1045], ["Si", 0.0, 0.6667, 0.1045], ["Si", 0.0, 0.1667, 0.1045], ["C", 0.1667, 0.6667, 0.1176], ["C", 0.3333, 0.0, 0.1176], ["C", 0.1667, 0.1667, 0.1176], ["C", 0.3333, 0.5, 0.1176], ["C", 0.5, 0.8333, 0.1176], ["C", 0.5, 0.3333, 0.1176], ["C", 0.6667, 0.6667, 0.1176], ["C", 0.8333, 0.0, 0.1176], ["C", 0.6667, 0.1667, 0.1176], ["C", 0.8333, 0.5, 0.1176], ["C", 0.0, 0.8333, 0.1176], ["C", 0.0, 0.3333, 0.1176], ["Si", 0.1667, 0.6667, 0.1568], ["Si", 0.3333, 0.0, 0.1568], ["Si", 0.1667, 0.1667, 0.1568], ["Si", 0.3333, 0.5, 0.1568], ["Si", 0.5, 0.8333, 0.1568], ["Si", 0.5, 0.3333, 0.1568], ["Si", 0.6667, 0.6667, 0.1568], ["Si", 0.8333, 0.0, 0.1568], ["Si", 0.6667, 0.1667, 0.1568], ["Si", 0.8333, 0.5, 0.1568], ["Si", 0.0, 0.8333, 0.1568], ["Si", 0.0, 0.3333, 0.1568], ["C", 1.0, 0.5, 0.1697], ["C", 0.1667, 0.8333, 0.1697], ["C", 0.0, 0.0, 0.1697], ["C", 0.1667, 0.3333, 0.1697], ["C", 0.3333, 0.6667, 0.1697], ["C", 0.3333, 0.1667, 0.1697], ["C", 0.5, 0.5, 0.1697], ["C", 0.6667, 0.8333, 0.1697], ["C", 0.5, 1.0, 0.1697], ["C", 0.6667, 0.3333, 0.1697], ["C", 0.8333, 0.6667, 0.1697], ["C", 0.8333, 0.1667, 0.1697], ["Si", 1.0, 0.5, 0.209], ["Si", 0.1667, 0.8333, 0.209], ["Si", 0.0, 0.0, 0.209], ["Si", 0.1667, 0.3333, 0.209], ["Si", 0.3333, 0.6667, 0.209], ["Si", 0.3333, 0.1667, 0.209], ["Si", 0.5, 0.5, 0.209], ["Si", 0.6667, 0.8333, 0.209], ["Si", 0.5, 1.0, 0.209], ["Si", 0.6667, 0.3333, 0.209], ["Si", 0.8333, 0.6667, 0.209], ["Si", 0.8333, 0.1667, 0.209], ["C", 0.1667, 0.6667, 0.2221], ["C", 0.3333, 0.0, 0.2221], ["C", 0.1667, 0.1667, 0.2221], ["C", 0.3333, 0.5, 0.2221], ["C", 0.5, 0.8333, 0.2221], ["C", 0.5, 0.3333, 0.2221], ["C", 0.6667, 0.6667, 0.2221], ["C", 0.8333, 0.0, 0.2221], ["C", 0.6667, 0.1667, 0.2221], ["C", 0.8333, 0.5, 0.2221], ["C", 0.0, 0.8333, 0.2221], ["C", 0.0, 0.3333, 0.2221], ["H", 0.1667, 0.6667, 0.2443], ["H", 0.3333, 0.0, 0.2443], ["H", 0.1667, 0.1667, 0.2443], ["H", 0.3333, 0.5, 0.2443], ["H", 0.5, 0.8333, 0.2443], ["H", 0.5, 0.3333, 0.2443], ["H", 0.6667, 0.6667, 0.2443], ["H", 0.8333, 0.0, 0.2443], ["H", 0.6667, 0.1667, 0.2443], ["H", 0.8333, 0.5, 0.2443], ["H", 0.0, 0.8333, 0.2443], ["H", 0.0, 0.3333, 0.2443], ["O", 0.7143, 0.1128, 0.8301], ["Sr", 0.3396, 0.2316, 0.776], ["O", 0.0376, 0.7083, 0.7384], ["O", 0.0867, 0.5046, 0.827], ["Lu", 0.1611, 0.3111, 0.6898], ["N", 0.9587, 0.2989, 0.6668], ["Lu", 0.4848, 0.8304, 0.6254], ["Lu", 0.6404, 0.1756, 0.9413], ["O", 0.037, 0.6536, 0.8719], ["O", 0.4649, 0.4757, 0.7909], ["N", 0.6821, 0.4077, 0.7196], ["Sr", 0.9326, 0.515, 0.6982], ["N", 0.1865, 0.8553, 0.9601], ["O", 0.0181, 0.0418, 0.8417], ["N", 0.827, 0.1657, 0.9605], ["O", 0.8473, 0.6767, 0.6031], ["Lu", 0.0101, 0.3459, 0.9377], ["Lu", 0.9631, 0.906, 0.8057], ["Lu", 0.3373, 0.506, 0.7508], ["Sr", 0.013, 0.1687, 0.7508], ["N", 0.3456, 0.6846, 0.7797], ["O", 0.624, 0.3235, 0.911], ["O", 0.494, 0.1308, 0.7847], ["N", 0.3481, 0.4743, 0.6686], ["Lu", 0.6856, 0.2683, 0.8075], ["O", 0.1464, 0.4516, 0.7258], ["Lu", 0.9489, 0.5963, 0.8281], ["Lu", 0.064, 0.1655, 0.8809], ["O", 0.838, 0.253, 0.7765], ["O", 0.5034, 0.0139, 0.6041], ["Lu", 0.81, 0.465, 0.885], ["Sr", 0.4338, 0.3607, 0.8724], ["Sr", 0.9805, 0.1091, 0.6303], ["Sr", 0.0355, 0.5048, 0.7661], ["Lu", 0.5013, 0.4114, 0.7001], ["O", 0.5431, 0.9887, 0.9148], ["O", 0.1699, 0.3223, 0.604], ["O", 0.1751, 0.3556, 0.7839], ["O", 0.8744, 0.982, 0.718], ["N", 0.9917, 0.5054, 0.9617], ["Sr", 0.0335, 0.9035, 0.6986], ["Sr", 0.7513, 0.0496, 0.6861], ["O", 0.1043, 0.0264, 0.7741], ["O", 0.8264, 0.6406, 0.9102], ["Lu", 0.6485, 0.5025, 0.9383], ["O", 0.8251, 0.6629, 0.9663], ["O", 0.6039, 0.8377, 0.66], ["Sr", 0.6338, 0.1858, 0.7414], ["Sr", 0.7785, 0.6222, 0.749], ["O", 0.3409, 0.1766, 0.6028], ["Lu", 0.362, 0.3332, 0.6361], ["O", 0.9957, 0.0017, 0.9648], ["O", 0.4942, 0.0067, 0.9678], ["N", 0.9188, 0.6948, 0.6655], ["Sr", 0.6482, 0.843, 0.7446], ["Sr", 0.3981, 0.7222, 0.6921], ["Sr", 0.6945, 0.7437, 0.8804], ["O", 0.5151, 0.5389, 0.9092], ["Lu", 0.3077, 0.5256, 0.8132], ["O", 0.529, 0.6083, 0.7244], ["Sr", 0.6819, 0.66, 0.6414], ["O", 0.2608, 0.6299, 0.9121], ["O", 0.1073, 0.8228, 0.8186], ["O", 0.3328, 0.6581, 0.6012], ["O", 0.9884, 0.5097, 0.6046], ["O", 0.2779, 0.7715, 0.6502], ["Sr", 0.7062, 0.1171, 0.8779], ["Sr", 0.2189, 0.1177, 0.9401], ["Sr", 0.2448, 0.8678, 0.7722], ["O", 0.185, 0.3095, 0.9149], ["O", 0.3476, 0.6688, 0.9665], ["O", 0.6683, 0.8342, 0.6033], ["Lu", 0.8141, 0.9737, 0.9425], ["O", 0.8278, 0.1743, 0.6035], ["N", 0.1811, 0.1447, 0.6628], ["O", 0.8128, 0.5212, 0.7923], ["O", 0.5505, 0.9622, 0.7174], ["O", 0.854, 0.7374, 0.844], ["O", 0.1753, 0.3433, 0.9662], ["O", 0.5051, 0.499, 0.604], ["Lu", 0.9962, 0.6813, 0.9409], ["O", 0.1755, 0.0502, 0.8906], ["N", 0.7452, 0.8005, 0.79], ["O", 0.1708, 0.8669, 0.602], ["Lu", 0.0711, 0.8723, 0.8614], ["O", 0.4853, 0.4869, 0.9668], ["Sr", 0.7592, 0.318, 0.633], ["Lu", 0.3626, 0.8297, 0.9382], ["Lu", 0.3437, 0.5102, 0.9359], ["Sr", 0.1702, 0.5007, 0.6361], ["O", 0.2057, 0.3641, 0.8555], ["Lu", 0.0274, 0.703, 0.6288], ["Sr", 0.9812, 0.2394, 0.8186], ["O", 0.5163, 0.6494, 0.8401], ["O", 0.8479, 0.0016, 0.8988], ["O", 0.3048, 0.3016, 0.7273], ["O", 0.6499, 0.8171, 0.9657], ["O", 0.6472, 0.3399, 0.9677], ["N", 0.6978, 0.4133, 0.8454], ["Lu", 0.6568, 0.5988, 0.8145], ["Lu", 0.1373, 0.5138, 0.8752], ["N", 0.9346, 0.3488, 0.8938], ["Sr", 0.5708, 0.8709, 0.8103], ["Sr", 0.3276, 0.0285, 0.6413], ["O", 0.542, 0.3385, 0.6564]]}, "structure_after_r2scan": {"lattice_angstrom": [[9.228, 5.328, 0.0], [-9.228, 5.328, 0.0], [0.0, 0.0, 48.184]], "sites_fractional": [["Si", 0.001, 0.5009, 0.5706], ["Si", 0.1715, 0.8413, 0.5691], ["Si", 0.0013, 0.0003, 0.5619], ["Si", 0.169, 0.3335, 0.5704], ["Si", 0.3335, 0.6641, 0.5684], ["Si", 0.3361, 0.1653, 0.5693], ["Si", 0.5021, 0.5021, 0.5707], ["Si", 0.667, 0.8319, 0.5701], ["Si", 0.4994, 0.0009, 0.5701], ["Si", 0.6659, 0.3342, 0.5614], ["Si", 0.8334, 0.6695, 0.5699], ["Si", 0.8346, 0.1726, 0.5706], ["C", 0.166, 0.6687, 0.5566], ["C", 0.3368, 0.0023, 0.5552], ["C", 0.1695, 0.1678, 0.5557], ["C", 0.3345, 0.4979, 0.5559], ["C", 0.5016, 0.835, 0.5562], ["C", 0.4995, 0.3349, 0.5555], ["C", 0.6679, 0.6673, 0.5563], ["C", 0.8332, 0.0027, 0.5566], ["C", 0.6667, 0.1666, 0.5558], ["C", 0.8349, 0.5021, 0.5563], ["C", 0.0003, 0.8326, 0.5551], ["C", 0.0024, 0.3358, 0.5568], ["Si", 0.1668, 0.6668, 0.5173], ["Si", 0.3341, 0.9998, 0.5167], ["Si", 0.1673, 0.167, 0.5161], ["Si", 0.3335, 0.4998, 0.5171], ["Si", 0.4997, 0.8331, 0.5172], ["Si", 0.4994, 0.3336, 0.5161], ["Si", 0.6661, 0.6665, 0.5172], ["Si", 0.8331, 0.0005, 0.5164], ["Si", 0.6663, 0.166, 0.5161], ["Si", 0.8339, 0.5007, 0.5162], ["Si", 0.9998, 0.8329, 0.5159], ["Si", 0.0012, 0.3345, 0.5174], ["C", 0.1667, 0.5, 0.5035], ["C", 0.3333, 0.8333, 0.5035], ["C", 0.1667, 1.0, 0.5035], ["C", 0.3333, 0.3333, 0.5035], ["C", 0.5, 0.6667, 0.5035], ["C", 0.5, 0.1667, 0.5035], ["C", 0.6667, 0.5, 0.5035], ["C", 0.8333, 0.8333, 0.5035], ["C", 0.6667, 1.0, 0.5035], ["C", 0.8333, 0.3333, 0.5035], ["C", 0.0, 0.6667, 0.5035], ["C", 0.0, 0.1667, 0.5035], ["Si", 0.1667, 0.5, 0.4642], ["Si", 0.3333, 0.8333, 0.4642], ["Si", 0.1667, 1.0, 0.4642], ["Si", 0.3333, 0.3333, 0.4642], ["Si", 0.5, 0.6667, 0.4642], ["Si", 0.5, 0.1667, 0.4642], ["Si", 0.6667, 0.5, 0.4642], ["Si", 0.8333, 0.8333, 0.4642], ["Si", 0.6667, 1.0, 0.4642], ["Si", 0.8333, 0.3333, 0.4642], ["Si", 0.0, 0.6667, 0.4642], ["Si", 0.0, 0.1667, 0.4642], ["C", 0.1667, 0.6667, 0.4511], ["C", 0.3333, 0.0, 0.4511], ["C", 0.1667, 0.1667, 0.4511], ["C", 0.3333, 0.5, 0.4511], ["C", 0.5, 0.8333, 0.4511], ["C", 0.5, 0.3333, 0.4511], ["C", 0.6667, 0.6667, 0.4511], ["C", 0.8333, 0.0, 0.4511], ["C", 0.6667, 0.1667, 0.4511], ["C", 0.8333, 0.5, 0.4511], ["C", 0.0, 0.8333, 0.4511], ["C", 0.0, 0.3333, 0.4511], ["Si", 0.1667, 0.6667, 0.412], ["Si", 0.3333, 0.0, 0.412], ["Si", 0.1667, 0.1667, 0.412], ["Si", 0.3333, 0.5, 0.412], ["Si", 0.5, 0.8333, 0.412], ["Si", 0.5, 0.3333, 0.412], ["Si", 0.6667, 0.6667, 0.412], ["Si", 0.8333, 0.0, 0.412], ["Si", 0.6667, 0.1667, 0.412], ["Si", 0.8333, 0.5, 0.412], ["Si", 0.0, 0.8333, 0.412], ["Si", 0.0, 0.3333, 0.412], ["C", 1.0, 0.5, 0.399], ["C", 0.1667, 0.8333, 0.399], ["C", 0.0, 0.0, 0.399], ["C", 0.1667, 0.3333, 0.399], ["C", 0.3333, 0.6667, 0.399], ["C", 0.3333, 0.1667, 0.399], ["C", 0.5, 0.5, 0.399], ["C", 0.6667, 0.8333, 0.399], ["C", 0.5, 1.0, 0.399], ["C", 0.6667, 0.3333, 0.399], ["C", 0.8333, 0.6667, 0.399], ["C", 0.8333, 0.1667, 0.399], ["Si", 1.0, 0.5, 0.3597], ["Si", 0.1667, 0.8333, 0.3597], ["Si", 0.0, 0.0, 0.3597], ["Si", 0.1667, 0.3333, 0.3597], ["Si", 0.3333, 0.6667, 0.3597], ["Si", 0.3333, 0.1667, 0.3597], ["Si", 0.5, 0.5, 0.3597], ["Si", 0.6667, 0.8333, 0.3597], ["Si", 0.5, 1.0, 0.3597], ["Si", 0.6667, 0.3333, 0.3597], ["Si", 0.8333, 0.6667, 0.3597], ["Si", 0.8333, 0.1667, 0.3597], ["C", 0.1667, 0.6667, 0.3466], ["C", 0.3333, 0.0, 0.3466], ["C", 0.1667, 0.1667, 0.3466], ["C", 0.3333, 0.5, 0.3466], ["C", 0.5, 0.8333, 0.3466], ["C", 0.5, 0.3333, 0.3466], ["C", 0.6667, 0.6667, 0.3466], ["C", 0.8333, 0.0, 0.3466], ["C", 0.6667, 0.1667, 0.3466], ["C", 0.8333, 0.5, 0.3466], ["C", 0.0, 0.8333, 0.3466], ["C", 0.0, 0.3333, 0.3466], ["H", 0.1667, 0.6667, 0.3244], ["H", 0.3333, 0.0, 0.3244], ["H", 0.1667, 0.1667, 0.3244], ["H", 0.3333, 0.5, 0.3244], ["H", 0.5, 0.8333, 0.3244], ["H", 0.5, 0.3333, 0.3244], ["H", 0.6667, 0.6667, 0.3244], ["H", 0.8333, 0.0, 0.3244], ["H", 0.6667, 0.1667, 0.3244], ["H", 0.8333, 0.5, 0.3244], ["H", 0.0, 0.8333, 0.3244], ["H", 0.0, 0.3333, 0.3244], ["Si", 0.9982, 0.4991, 0.9971], ["Si", 0.1685, 0.8333, 0.996], ["Si", 0.9914, 0.9931, 0.9982], ["Si", 0.1676, 0.336, 0.0], ["Si", 0.3327, 0.6648, 0.0003], ["Si", 0.3329, 0.1656, 0.0091], ["Si", 0.4957, 0.4977, 0.0005], ["Si", 0.6602, 0.8264, 0.9996], ["Si", 0.5001, 0.0016, 0.001], ["Si", 0.6654, 0.3333, 0.0012], ["Si", 0.8308, 0.6636, 0.9999], ["Si", 0.832, 0.165, 0.9976], ["C", 0.1658, 0.6667, 0.0117], ["C", 0.3311, 0.9976, 0.0134], ["C", 0.1627, 0.1634, 0.012], ["C", 0.3323, 0.4992, 0.0138], ["C", 0.498, 0.8333, 0.0132], ["C", 0.4987, 0.3335, 0.0145], ["C", 0.6641, 0.6629, 0.0131], ["C", 0.8294, 0.9971, 0.0121], ["C", 0.6674, 0.167, 0.013], ["C", 0.8326, 0.4989, 0.013], ["C", 0.0002, 0.8322, 0.0115], ["C", 0.9986, 0.3317, 0.012], ["Si", 0.1656, 0.6664, 0.0511], ["Si", 0.3324, 0.9981, 0.0531], ["Si", 0.1648, 0.1657, 0.0528], ["Si", 0.3329, 0.5006, 0.0524], ["Si", 0.5001, 0.8334, 0.0521], ["Si", 0.5008, 0.3343, 0.0536], ["Si", 0.6663, 0.6663, 0.052], ["Si", 0.8322, 0.9991, 0.0515], ["Si", 0.6681, 0.1668, 0.052], ["Si", 0.8342, 0.4999, 0.0519], ["Si", 0.9998, 0.8324, 0.0512], ["Si", 0.9995, 0.3337, 0.0513], ["C", 0.1667, 0.5, 0.0652], ["C", 0.3333, 0.8333, 0.0652], ["C", 0.1667, 1.0, 0.0652], ["C", 0.3333, 0.3333, 0.0652], ["C", 0.5, 0.6667, 0.0652], ["C", 0.5, 0.1667, 0.0652], ["C", 0.6667, 0.5, 0.0652], ["C", 0.8333, 0.8333, 0.0652], ["C", 0.6667, 1.0, 0.0652], ["C", 0.8333, 0.3333, 0.0652], ["C", 0.0, 0.6667, 0.0652], ["C", 0.0, 0.1667, 0.0652], ["Si", 0.1667, 0.5, 0.1045], ["Si", 0.3333, 0.8333, 0.1045], ["Si", 0.1667, 1.0, 0.1045], ["Si", 0.3333, 0.3333, 0.1045], ["Si", 0.5, 0.6667, 0.1045], ["Si", 0.5, 0.1667, 0.1045], ["Si", 0.6667, 0.5, 0.1045], ["Si", 0.8333, 0.8333, 0.1045], ["Si", 0.6667, 1.0, 0.1045], ["Si", 0.8333, 0.3333, 0.1045], ["Si", 0.0, 0.6667, 0.1045], ["Si", 0.0, 0.1667, 0.1045], ["C", 0.1667, 0.6667, 0.1176], ["C", 0.3333, 0.0, 0.1176], ["C", 0.1667, 0.1667, 0.1176], ["C", 0.3333, 0.5, 0.1176], ["C", 0.5, 0.8333, 0.1176], ["C", 0.5, 0.3333, 0.1176], ["C", 0.6667, 0.6667, 0.1176], ["C", 0.8333, 0.0, 0.1176], ["C", 0.6667, 0.1667, 0.1176], ["C", 0.8333, 0.5, 0.1176], ["C", 0.0, 0.8333, 0.1176], ["C", 0.0, 0.3333, 0.1176], ["Si", 0.1667, 0.6667, 0.1568], ["Si", 0.3333, 0.0, 0.1568], ["Si", 0.1667, 0.1667, 0.1568], ["Si", 0.3333, 0.5, 0.1568], ["Si", 0.5, 0.8333, 0.1568], ["Si", 0.5, 0.3333, 0.1568], ["Si", 0.6667, 0.6667, 0.1568], ["Si", 0.8333, 0.0, 0.1568], ["Si", 0.6667, 0.1667, 0.1568], ["Si", 0.8333, 0.5, 0.1568], ["Si", 0.0, 0.8333, 0.1568], ["Si", 0.0, 0.3333, 0.1568], ["C", 1.0, 0.5, 0.1697], ["C", 0.1667, 0.8333, 0.1697], ["C", 0.0, 0.0, 0.1697], ["C", 0.1667, 0.3333, 0.1697], ["C", 0.3333, 0.6667, 0.1697], ["C", 0.3333, 0.1667, 0.1697], ["C", 0.5, 0.5, 0.1697], ["C", 0.6667, 0.8333, 0.1697], ["C", 0.5, 1.0, 0.1697], ["C", 0.6667, 0.3333, 0.1697], ["C", 0.8333, 0.6667, 0.1697], ["C", 0.8333, 0.1667, 0.1697], ["Si", 1.0, 0.5, 0.209], ["Si", 0.1667, 0.8333, 0.209], ["Si", 0.0, 0.0, 0.209], ["Si", 0.1667, 0.3333, 0.209], ["Si", 0.3333, 0.6667, 0.209], ["Si", 0.3333, 0.1667, 0.209], ["Si", 0.5, 0.5, 0.209], ["Si", 0.6667, 0.8333, 0.209], ["Si", 0.5, 1.0, 0.209], ["Si", 0.6667, 0.3333, 0.209], ["Si", 0.8333, 0.6667, 0.209], ["Si", 0.8333, 0.1667, 0.209], ["C", 0.1667, 0.6667, 0.2221], ["C", 0.3333, 0.0, 0.2221], ["C", 0.1667, 0.1667, 0.2221], ["C", 0.3333, 0.5, 0.2221], ["C", 0.5, 0.8333, 0.2221], ["C", 0.5, 0.3333, 0.2221], ["C", 0.6667, 0.6667, 0.2221], ["C", 0.8333, 0.0, 0.2221], ["C", 0.6667, 0.1667, 0.2221], ["C", 0.8333, 0.5, 0.2221], ["C", 0.0, 0.8333, 0.2221], ["C", 0.0, 0.3333, 0.2221], ["H", 0.1667, 0.6667, 0.2443], ["H", 0.3333, 0.0, 0.2443], ["H", 0.1667, 0.1667, 0.2443], ["H", 0.3333, 0.5, 0.2443], ["H", 0.5, 0.8333, 0.2443], ["H", 0.5, 0.3333, 0.2443], ["H", 0.6667, 0.6667, 0.2443], ["H", 0.8333, 0.0, 0.2443], ["H", 0.6667, 0.1667, 0.2443], ["H", 0.8333, 0.5, 0.2443], ["H", 0.0, 0.8333, 0.2443], ["H", 0.0, 0.3333, 0.2443], ["O", 0.7199, 0.0711, 0.8303], ["Sr", 0.345, 0.1942, 0.7757], ["O", 0.0429, 0.6656, 0.74], ["O", 0.0878, 0.4628, 0.8285], ["Lu", 0.167, 0.2902, 0.6897], ["N", 0.9605, 0.2798, 0.6662], ["Lu", 0.4858, 0.8249, 0.6265], ["Lu", 0.6465, 0.1733, 0.9409], ["O", 0.0398, 0.6177, 0.8722], ["O", 0.4695, 0.4385, 0.7904], ["N", 0.6868, 0.3682, 0.719], ["Sr", 0.9436, 0.488, 0.6994], ["N", 0.1879, 0.8494, 0.9604], ["O", 0.025, 0.0027, 0.8427], ["N", 0.8256, 0.1612, 0.9616], ["O", 0.8506, 0.6758, 0.6032], ["Lu", 0.0098, 0.3343, 0.9392], ["Lu", 0.9706, 0.8686, 0.8056], ["Lu", 0.3493, 0.4759, 0.7517], ["Sr", 0.0286, 0.14, 0.7499], ["N", 0.3475, 0.6454, 0.7812], ["O", 0.6161, 0.3111, 0.9114], ["O", 0.4972, 0.0903, 0.7859], ["N", 0.3445, 0.4591, 0.6677], ["Lu", 0.6907, 0.2284, 0.8078], ["O", 0.1508, 0.415, 0.7268], ["Lu", 0.9535, 0.5566, 0.828], ["Lu", 0.0688, 0.1278, 0.8813], ["O", 0.8428, 0.2089, 0.7766], ["O", 0.5033, 0.0068, 0.6039], ["Lu", 0.8101, 0.4457, 0.8851], ["Sr", 0.4436, 0.3573, 0.8719], ["Sr", 0.9776, 0.108, 0.6303], ["Sr", 0.0425, 0.4631, 0.7673], ["Lu", 0.5095, 0.3795, 0.7005], ["O", 0.5816, 0.9691, 0.9192], ["O", 0.1695, 0.3182, 0.6038], ["O", 0.1805, 0.3174, 0.7846], ["O", 0.888, 0.9576, 0.7164], ["N", 0.9929, 0.4991, 0.9619], ["Sr", 0.0423, 0.8811, 0.6967], ["Sr", 0.759, 0.0297, 0.6872], ["O", 0.1086, 0.99, 0.7738], ["O", 0.8298, 0.629, 0.9096], ["Lu", 0.6511, 0.4958, 0.938], ["O", 0.8281, 0.6574, 0.9659], ["O", 0.6079, 0.8242, 0.6603], ["Sr", 0.6384, 0.1484, 0.7428], ["Sr", 0.7858, 0.5801, 0.7499], ["O", 0.3436, 0.1727, 0.6021], ["Lu", 0.3635, 0.3254, 0.6357], ["O", 0.9855, 0.9972, 0.9642], ["O", 0.4898, 0.009, 0.9674], ["N", 0.914, 0.6589, 0.6654], ["Sr", 0.6721, 0.811, 0.7437], ["Sr", 0.4062, 0.699, 0.6932], ["Sr", 0.7046, 0.7302, 0.879], ["O", 0.5192, 0.5338, 0.9094], ["Lu", 0.3099, 0.4855, 0.8142], ["O", 0.5378, 0.576, 0.724], ["Sr", 0.6837, 0.6502, 0.642], ["O", 0.2646, 0.6209, 0.9121], ["O", 0.1116, 0.7843, 0.8193], ["O", 0.3341, 0.6549, 0.6016], ["O", 0.9888, 0.5027, 0.6045], ["O", 0.2839, 0.7673, 0.6509], ["Sr", 0.7066, 0.1027, 0.877], ["Sr", 0.2139, 0.099, 0.9411], ["Sr", 0.2508, 0.8259, 0.7732], ["O", 0.1879, 0.2966, 0.9142], ["O", 0.3468, 0.6611, 0.9666], ["O", 0.6709, 0.8332, 0.6035], ["Lu", 0.7922, 0.9659, 0.94], ["O", 0.8252, 0.1768, 0.6035], ["N", 0.1761, 0.1212, 0.6614], ["O", 0.8159, 0.4745, 0.7926], ["O", 0.5627, 0.9267, 0.7197], ["O", 0.8564, 0.696, 0.8453], ["O", 0.179, 0.3363, 0.9664], ["O", 0.5079, 0.4943, 0.6039], ["Lu", 0.9998, 0.6736, 0.9402], ["O", 0.1667, 0.0054, 0.8941], ["N", 0.7514, 0.757, 0.7901], ["O", 0.1705, 0.8651, 0.602], ["Lu", 0.0707, 0.832, 0.8623], ["O", 0.4861, 0.4794, 0.9669], ["Sr", 0.767, 0.3156, 0.6376], ["Lu", 0.37, 0.8206, 0.9387], ["Lu", 0.3442, 0.4988, 0.9353], ["Sr", 0.1728, 0.4946, 0.6372], ["O", 0.2035, 0.3254, 0.8558], ["Lu", 0.031, 0.6945, 0.6289], ["Sr", 0.9859, 0.1969, 0.8186], ["O", 0.5181, 0.5976, 0.8413], ["O", 0.852, 0.9841, 0.8972], ["O", 0.3121, 0.269, 0.727], ["O", 0.6478, 0.8094, 0.9662], ["O", 0.643, 0.3307, 0.9679], ["N", 0.7001, 0.3692, 0.8459], ["Lu", 0.6611, 0.5557, 0.8144], ["Lu", 0.1323, 0.4746, 0.8766], ["N", 0.9249, 0.3263, 0.8969], ["Sr", 0.579, 0.831, 0.8092], ["Sr", 0.3323, 0.0253, 0.641], ["O", 0.5375, 0.3149, 0.6554]]}, "definitions": "The barrier for holes is the channel's valence edge less the insulator's, and that for electrons is the insulator's conduction edge less the channel's. By our own rule, the glass's valence edge passes over one filled level for every 20 anions, which in oxides usually puts it 0.2 to 0.7 eV under the highest, and with nitrogen can put it further. Its conduction edge passes over up to as many empty levels that are spread over fewer than ten atoms.", "run_times": ["r²SCAN and HSE06 on the channel's crystal (8 atoms): 8 s on 16 vCPUs (Intel Xeon).", "melt, quench and vibrations of the glass with PET-MAD, 6 runs (98 atoms): 769 to 1,859 s each on 4 vCPUs (AMD EPYC, Intel Xeon).", "r²SCAN relaxation of the glass in the DFT code, 6 runs (98 atoms): 240 to 735 s each on 16 vCPUs (AMD EPYC).", "levels of the glass in the DFT code, once with HSE06 and twice with dielectric-dependent PBE0, 6 runs (98 atoms): 498 to 1,019 s each on 16 vCPUs (AMD EPYC, Intel Xeon).", "melt and quench of the insulator on the channel with PET-MAD, 10 runs (273 atoms): 699 to 1,386 s each on 16 vCPUs (AMD EPYC, Intel Xeon).", "r²SCAN relaxation of the stack in the DFT code, 10 runs (369 atoms): 348 to 1,067 s each on 16 vCPUs (AMD EPYC, Intel Xeon)."]}